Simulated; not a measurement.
{"formula": "Ru2Zn3", "space_group": "P4_132", "property": "Mössbauer parameters", "of": {"nucleus": "99Ru"}, "method": {"name": "r²SCAN", "program": "dft", "known_error": "In our tests its isomer shifts missed 11 measured ones by 0.06 mm/s on average, of a range of 1.9."}, "notes": ["The parameters are for atoms at rest. Velocities are for the γ ray of 89.4 keV. The coupling is eQVzz, for the excited level's tabulated quadrupole moment Q of +231 mb (Stone, IAEA, INDC(NDS)-0833, 2021).", "The isomer shift is against Ru metal, from the density at the nucleus by a straight line that is fitted to the measured shifts of 11 sites. Four of those are complex ions, which we calculated in salts of our own choice. We haven't compared this nucleus's calculated couplings with measured ones."], "values": {"sites": {"Ru": {"isomer_shift_mm_per_s": -0.13, "quadrupole_coupling_mm_per_s": -0.52, "Vzz_1e21_V_per_m2": -6.75, "asymmetry": 0, "Vzz_axis": "along ⟨111⟩"}}}, "structure": {"cell": {"a": 6.569}, "sites": [["Ru", "8c", 0.0693, 0.0693, 0.0693], ["Zn", "12d", 0.125, 0.2085, 0.4585]], "relaxed_in": "r²SCAN", "starting_structure": "a guess, made by putting other elements into another crystal's structure, and relaxing or resizing it with learned potentials"}, "ground_state": {"method": "r²SCAN", "program": "dft", "energy_above_hull_meV_per_atom": 20, "magnetic_order": "none"}, "notes_on_the_results": {"notes": ["By Löwdin's projections, Ru's d orbitals hold 7.60 electrons, and dxy + dx²−y² − (dxz + dyz)/2 − dz² is −0.38, with z along the axis of Vzz. These counts move charge from anions to cations, so they compare only between sites with like neighbours, and to about 0.03 electron. A positive imbalance makes Vzz more positive, but uneven p orbitals, which aren't counted, often outweigh it."]}, "run_times": {"this_property": ["r²SCAN single point with electric field gradients (20 atoms, 686 k-points): 9 s on 16 vCPUs (AMD EPYC).", "r²SCAN single point with electric field gradients (20 atoms, 500 k-points): 62 s on 4 vCPUs (Intel Xeon).", "r²SCAN single point (20 atoms, 500 k-points): 85 s on 4 vCPUs (Intel Xeon).", "Together these used 12 vCPU-minutes."]}}